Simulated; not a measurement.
{"formula": "Sr2Ag2NiO2Se2", "space_group": "I4/mmm", "property": "band gap", "method": {"name": "HSE06, without phonons or spin–orbit coupling", "program": "dft", "known_error": "In our tests on 44 magnetic insulators of 3d metals, HSE06 missed the measured gap, mostly an edge of absorption, by 0.7 eV on average, and was usually too wide."}, "notes": ["Whether the gap is direct is judged in the zone of the magnetic cell, which is twice as large as the crystal's primitive cell and folds its bands.", "The remaining notes are on the crystal's structure and ground state.", "r²SCAN can choose the wrong magnetic order, or give one to a crystal that really has none."], "structure": {"cell": {"a": 4.102, "c": 19.354}, "sites": [["Ag", "4d", 0, 0.5, 0.25], ["Sr", "4e", 0, 0, 0.4187], ["Ni", "2a", 0, 0, 0], ["O", "4c", 0, 0.5, 0], ["Se", "4e", 0, 0, 0.1537]], "relaxed_in": "r²SCAN", "starting_structure": "a calculated one from the Open Quantum Materials Database"}, "values": {"band_gap_eV": 1.71, "gap_type": "direct", "least_direct_gap_eV": 1.71}, "ground_state": {"method": "r²SCAN", "program": "dft", "energy_above_hull_meV_per_atom": 22, "band_gap_eV": 0.66, "magnetic_order": "antiferromagnetic"}, "run_times": {"this_property": ["HSE06 single point with band energies (18 atoms, 24 k-points, bands at 2 k-points, spin-polarised): 3.3 min on 16 vCPUs (AMD EPYC)."]}}